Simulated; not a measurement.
{"formula": "Ba4SbSe2Br", "space_group": "I4/mmm", "property": "spin–orbit splittings at the band edges", "method": {"name": "r²SCAN with spin–orbit coupling", "program": "dft", "known_error": "In our tests on 11 semiconductors with no atom heavier than tellurium, r²SCAN's split-off energies were typically 5% under the measured ones (in Carrier and Wei, arXiv:cond-mat/0403409), while its gaps are usually too narrow, and its spin splittings have had only one test against measurement (Sakano et al., arXiv:1205.3005)."}, "notes": ["The bands, and so the gap, were made self-consistent with spin–orbit coupling, with no atom moved.", "The crystal has an inversion, which with time reversal keeps every level twofold, so no band's spins are split.", "Coordinates of k are in the reciprocal axes of the conventional cell.", "The remaining notes are on the crystal's structure and ground state.", "Without spin–orbit coupling, a narrow gap in r²SCAN+rVV10 of a compound of Sb, Te, Hg or Tl can be too wide as well as too narrow.", "With spin–orbit coupling a gap in r²SCAN+rVV10 is usually too narrow, so it needn't be nearer the real one than the gap without."], "values": {"r²SCAN_gap_without_the_coupling_eV": 0.79, "r²SCAN_gap_with_the_coupling_eV": 0.67, "valence_top_at": "zone-boundary point k = (0, 0, 1)", "conduction_bottom_at": "Γ", "valence_spin_splitting_meV": 0, "valence_spin_splitting_coefficient_α_eV_Å": 0, "conduction_spin_splitting_meV": 0, "conduction_spin_splitting_coefficient_α_eV_Å": 0}, "structure": {"cell": {"a": 6.749, "c": 13.541}, "sites": [["Ba", "4c", 0, 0.5, 0], ["Ba", "4e", 0, 0, 0.2461], ["Sb", "2a", 0, 0, 0], ["Se", "4d", 0, 0.5, 0.25], ["Br", "2b", 0, 0, 0.5]], "relaxed_in": "r²SCAN+rVV10", "starting_structure": "a calculated one from the Alexandria database"}, "ground_state": {"method": "r²SCAN+rVV10", "program": "dft", "energy_above_hull_meV_per_atom": 34, "magnetic_order": "none"}, "notes_on_the_results": {"notes": ["Without the coupling, the valence edge at the zone-boundary point k = (0, 0, 1) has three levels within 624 meV. With it, the second pair of levels there lies 207 meV lower than the first, and the third 820 meV lower. The closest fit to one threefold level has a split-off energy of 398 meV. That doesn't count as a value, since levels so far apart may be unrelated, and fit by chance.", "Without the coupling, the conduction edge isn't a threefold level that lies clear of the other bands, so it gets no split-off energy."]}, "run_times": {"this_property": ["r²SCAN single point, 2 runs (8 atoms): 8 s (32 k-points) and 16 s (147 k-points) on 4 vCPUs (Intel Xeon).", "r²SCAN single point with band energies, 2 runs (8 atoms, 75 k-points): 11 s (bands at 12 k-points) and 26 s (bands at 62 k-points) on 4 vCPUs (Intel Xeon).", "r²SCAN+SOC single point with band energies (8 atoms, 75 k-points, with a search for the band edges over many further k-points): 21 s on 16 vCPUs (Intel Xeon).", "Together these used 9.7 vCPU-minutes."]}}